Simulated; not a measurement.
{"material": "Fm-3m YH₂(111) on P4₂/nmc Nb₄O₅(100)", "family": "joints between two conductors", "design": {"substrate": "Nb4O5", "film": "YH2", "fit": 1}, "method": "One abrupt interface between two stoichiometric slabs in vacuum, at 0 K, with the film strained to the substrate. Indices are on the axes of each space group's standard setting. Each crystal was relaxed beforehand in r²SCAN+rVV10 in VASP. The learned potential PET-MAD ranked its faces and endings, and with D3 chose the arrangement, and but for magnetic metals and some other magnets set the film's thinning and inner displacements and each slab's far face, which DFT holds as they are. r²SCAN+rVV10 in our DFT code (PAW, 480 eV, dipole correction) relaxed up to 6 Å on each side of the interface, and the same atoms of each slab alone, for up to three pairs of endings. The values are those of the pair with the highest work of separation less the cost of its two cuts, which is the potential's less what the bare slabs gain in DFT.", "check_against_measurements": {"summary": "The works were compared with published values for 30 pairs. The 6 pairs of solid elements, whose values rest on estimated surface energies, were 0.27 J/m² off (root mean square), but the 24 of a metal on a carbide, nitride or boride, mostly measured as liquid drops and then raised by 28% (the median by which the solid metals' calculated surface energies exceed their liquids' measured surface tensions), were 1.3 J/m² too high on average, and their differences hardly beat predicting none (1.15 against 1.26 J/m²). The work functions of 41 faces, nearly all of elements, were 0.31 eV off, and 0.11 eV too low on average. Works between other compounds, and the distance, are unchecked. About a fifth of the library was added after this comparison: most of its magnets, ordered alloys and semimetals, every crystal of over 24 atoms, and those with Pr, Nd or a noble gas.", "properties": {"work of separation": {"bar": "missed, with an error in a change of 1.18 J/m², against a bar of 0.45 and 1.44 for predicting no change", "least_change_taken_as_resolved": "1.45 J/m²"}, "contact potential": {"bar": "missed, with an error in a change of 0.41 eV, against a bar of 0.30 and 0.82 for predicting no change", "least_change_taken_as_resolved": "0.45 eV"}}}, "warnings": ["Nothing tests how far the two crystals would react in time, or whether this interface could be grown. Other faces, endings or oxygen contents can give very different values."], "caution": "Some of these results are doubtful; see the notes after them.", "substrate": {"formula": "Nb4O5", "space_group": "P4_2/nmc", "lattice_lengths_A": [6.645, 6.645, 4.8], "face": "(100)", "cells_in_the_ending": 1, "outer_planes_before_relaxing": "Nb₂O, NbO₂ at 1.4 Å, NbO₂ at 1.9 Å", "on_the_relaxed_bare_face": "each element's outermost atom lies at a depth of 0.0 Å for O and 1.1 Å for Nb", "bare_work_function_eV": 4.22}, "film": {"formula": "YH2", "space_group": "Fm-3m", "lattice_lengths_A": [5.192, 5.192, 5.192], "face": "(111)", "cells_in_the_ending": 1, "outer_planes_before_relaxing": "H, Y at 0.7 Å, H at 1.5 Å, H at 3.0 Å", "on_the_relaxed_bare_face": "each element's outermost atom lies at a depth of 0.0 Å for H and 0.9 Å for Y", "note": "The lattice lengths are the unstrained crystal's, and the bare levels the strained film's.", "bare_work_function_eV": 2.88}, "fit": "8 cells of YH₂(111) on 3 of Nb₄O₅(100), with [1-21] along [010], in 95.7 Å² and 204 atoms; the film is strained by +4.5% and −1.9% in the plane and −0.2% along its normal", "values": {"work_of_separation_J_per_m2": 2.29, "shortest_distance_across_A": 1.94, "contact_potential_eV": -1.34}, "standard_errors": {}, "definitions": {"work_of_separation_J_per_m2": "The energy to part the interface into two relaxed slabs, with the film still strained.", "shortest_distance_across_A": "The shortest distance between an atom of the substrate and one of the film.", "contact_potential_eV": "The film's work function less the substrate's, on the bare faces that join."}, "search": ["the learned potential PET-MAD, with D3's dispersion, relaxed 30 placings of 3 pairs of endings, and has a work of separation of 2.49 J/m² for this one", "Nb₄O₅ ends, before relaxing and in one cell of its face, in Nb₂O, NbO₂ at 1.4 Å, NbO₂ at 1.9 Å", "YH₂ ends, before relaxing and in one cell of its face, in H, Y at 0.7 Å, H at 1.5 Å, H at 3.0 Å"], "other_endings": ["in the same DFT with Nb₄O₅ ending in NbO₂, NbO₂ at 0.6 Å, Nb₂O at 2.0 Å, which ranks 0.39 J/m² behind: contact potential −0.42 eV and work of separation 2.01 J/m², with a bare work function of 3.30 eV for Nb₄O₅ and H–Nb nearest across (its joined cell's furthest atom, of H, moved 1.26 Å; less sure, for a rearranged joined cell)", "in the same DFT with Nb₄O₅ ending in NbO₂, Nb₂O at 1.4 Å, NbO₂ at 2.8 Å, which ranks 0.73 J/m² behind: contact potential −1.22 eV and work of separation 1.74 J/m², with a bare work function of 4.10 eV for Nb₄O₅ and H–Nb nearest across (its joined cell's furthest atom, of H, moved 1.91 Å; less sure, for a rearranged joined cell and the start of a reaction or of mixing)"], "bonding": "shortest distance across 1.94 Å (H–Nb, the film's atom first); contacts within 1.17 times their covalent radii and 0.7 Å of both atoms' shortest: H–Nb 7.3 per nm² at 1.94–2.07 Å, Y–O 5.2 per nm² at 2.26–2.48 Å, Y–Nb 2.1 per nm² at 3.55–3.82 Å", "structure": {"cell_A": [[0.0, 6.645, 0.0], [-14.4, 0.0, 0.0], [0.0, 0.0, 38.4]], "symbols": "Nb O O O O Nb Nb Nb O Nb O O O O Nb Nb Nb O Nb O O O O Nb Nb Nb O Nb O O O O Nb Nb Nb O Nb O O O O Nb Nb Nb O Nb O O O O Nb Nb Nb O Nb O O O O Nb Nb Nb O Nb O O O O Nb Nb Nb O Nb O O O O Nb Nb Nb O Nb O O O O Nb Nb Nb O Nb O O O O Nb Nb Nb O Nb O O O O Nb Nb Nb O H Y H H Y H H Y H H Y H H Y H H Y H H Y H H Y H H Y H H Y H H Y H H Y H H Y H H Y H H Y H H Y H H Y H H Y H H Y H H Y H H Y H H Y H H Y H H Y H H Y H H Y H H Y H H Y H H Y H H Y H H Y H H Y H", "substrate_atoms": 108, "positions_from_the_learned_potential_A": [[-5.77, 3.32, 7.44], [-9.68, 1.56, 7.12], [-9.67, 5.09, 7.11], [-7.2, 1.93, 7.59], [-7.2, 4.71, 7.59], [-6.18, 0.0, 7.72], [-8.57, 5.3, 8.93], [-8.57, 1.34, 8.94], [-9.57, 3.32, 9.06], [-6.19, 0.0, 10.33], [-7.19, 1.88, 10.41], [-7.19, 4.76, 10.41], [-9.59, 1.43, 10.87], [-9.59, 5.21, 10.87], [-5.81, 3.32, 11.01], [-8.18, 4.68, 12.31], [-8.18, 1.96, 12.31], [-7.2, 0.0, 12.31], [-5.78, 3.32, 13.66], [-9.6, 1.42, 13.72], [-9.6, 5.23, 13.72], [-7.21, 1.89, 14.2], [-7.2, 4.75, 14.21], [-6.21, 6.64, 14.27], [-8.61, 5.29, 15.62], [-8.61, 1.36, 15.63], [-9.66, 3.32, 15.63], [-6.18, 0.02, 16.9], [-7.12, 1.89, 17.0], [-7.12, 4.79, 17.05], [-9.57, 1.43, 17.56], [-9.62, 5.2, 17.5], [-5.66, 3.33, 17.65], [-8.19, 4.72, 18.85], [-8.1, 2.14, 18.85], [-7.06, 5.47, 20.33], [-0.97, 3.32, 7.44], [-4.88, 1.56, 7.12], [-4.87, 5.09, 7.11], [-2.4, 1.93, 7.59], [-2.4, 4.71, 7.59], [-1.38, 0.0, 7.72], [-3.77, 5.3, 8.93], [-3.77, 1.34, 8.94], [-4.77, 3.32, 9.06], [-1.39, 0.0, 10.33], [-2.39, 1.88, 10.41], [-2.39, 4.76, 10.41], [-4.79, 1.43, 10.87], [-4.79, 5.21, 10.87], [-1.01, 3.32, 11.01], [-3.38, 4.68, 12.31], [-3.38, 1.96, 12.31], [-2.4, 0.0, 12.31], [-0.98, 3.32, 13.66], [-4.8, 1.42, 13.72], [-4.8, 5.23, 13.72], [-2.4, 1.9, 14.19], [-2.4, 4.74, 14.2], [-1.42, 6.64, 14.24], [-3.79, 5.29, 15.65], [-3.79, 1.36, 15.62], [-4.91, 3.32, 15.7], [-1.36, 0.01, 16.96], [-2.31, 1.92, 16.95], [-2.31, 4.77, 17.0], [-4.75, 1.44, 17.57], [-4.76, 5.22, 17.63], [-0.91, 3.35, 17.66], [-3.19, 4.65, 18.92], [-3.21, 1.94, 18.85], [-2.2, 0.06, 19.05], [-10.57, 3.32, 7.44], [-0.08, 1.56, 7.12], [-0.07, 5.09, 7.11], [-12.0, 1.93, 7.59], [-12.0, 4.71, 7.59], [-10.98, 0.0, 7.72], [-13.37, 5.3, 8.93], [-13.37, 1.34, 8.94], [-14.37, 3.32, 9.06], [-10.99, 0.0, 10.33], [-11.99, 1.88, 10.41], [-11.99, 4.76, 10.41], [-14.39, 1.43, 10.87], [-14.39, 5.21, 10.87], [-10.61, 3.32, 11.01], [-12.98, 4.68, 12.31], [-12.98, 1.96, 12.31], [-12.0, 0.0, 12.31], [-10.58, 3.32, 13.66], [0.0, 1.42, 13.72], [0.0, 5.23, 13.72], [-12.0, 1.89, 14.2], [-12.0, 4.75, 14.2], [-11.01, 6.64, 14.25], [-13.44, 5.29, 15.61], [-13.44, 1.36, 15.61], [-0.09, 3.33, 15.67], [-10.99, 0.0, 16.92], [-11.94, 1.88, 16.95], [-11.95, 4.76, 16.93], [-14.38, 1.46, 17.55], [-14.35, 5.22, 17.56], [-10.59, 3.31, 17.61], [-12.82, 4.63, 18.86], [-12.89, 1.91, 18.83], [-12.27, 6.61, 19.08], [-1.69, 2.19, 31.29], [-1.7, 6.62, 30.37], [-3.5, 1.12, 29.71], [-1.7, 6.64, 28.17], [-3.5, 1.13, 27.41], [-1.7, 2.27, 26.68], [-3.48, 1.14, 25.16], [-1.67, 2.27, 24.43], [-1.7, 0.1, 23.64], [-1.7, 2.22, 22.16], [-1.75, 0.11, 21.24], [-3.6, 1.37, 20.72], [-5.29, 2.19, 31.29], [-5.3, 6.62, 30.37], [-7.1, 1.12, 29.71], [-5.3, 6.64, 28.17], [-7.1, 1.13, 27.41], [-5.3, 2.27, 26.68], [-7.11, 1.16, 25.17], [-5.3, 2.27, 24.47], [-5.29, 0.12, 23.66], [-5.33, 2.2, 22.23], [-5.41, 0.03, 21.33], [-7.22, 1.52, 20.51], [-3.49, 5.51, 31.29], [-3.5, 3.3, 30.37], [-5.3, 4.44, 29.71], [-3.5, 3.31, 28.17], [-5.3, 4.45, 27.41], [-3.5, 5.59, 26.68], [-5.28, 4.47, 25.19], [-3.49, 5.63, 24.43], [-3.49, 3.41, 23.84], [-3.52, 5.74, 22.22], [-3.53, 3.4, 21.66], [-4.51, 4.84, 20.37], [-8.89, 2.19, 31.29], [-8.9, 6.62, 30.37], [-10.7, 1.12, 29.71], [-8.9, 6.64, 28.17], [-10.7, 1.13, 27.41], [-8.9, 2.27, 26.68], [-10.7, 1.15, 25.15], [-8.9, 2.31, 24.42], [-8.9, 0.12, 23.71], [-8.81, 2.33, 22.18], [-8.79, 0.07, 21.48], [-10.57, 1.18, 20.89], [-7.09, 5.51, 31.29], [-7.1, 3.3, 30.37], [-8.9, 4.44, 29.71], [-7.1, 3.31, 28.17], [-8.9, 4.45, 27.41], [-7.1, 5.59, 26.68], [-8.9, 4.47, 25.17], [-7.08, 5.61, 24.5], [-7.09, 3.42, 23.74], [-7.03, 5.68, 22.46], [-6.97, 3.51, 21.48], [-9.58, 5.13, 20.14], [-12.49, 2.19, 31.29], [-12.5, 6.62, 30.37], [-14.3, 1.12, 29.71], [-12.5, 6.64, 28.17], [-14.3, 1.13, 27.41], [-12.5, 2.27, 26.68], [-14.28, 1.14, 25.14], [-12.49, 2.3, 24.39], [-12.48, 0.1, 23.66], [-12.51, 2.3, 22.14], [-12.43, 0.12, 21.39], [-14.1, 1.34, 20.47], [-10.69, 5.51, 31.29], [-10.7, 3.3, 30.37], [-12.5, 4.44, 29.71], [-10.7, 3.31, 28.17], [-12.5, 4.45, 27.41], [-10.7, 5.59, 26.68], [-12.5, 4.47, 25.13], [-10.69, 5.59, 24.41], [-10.69, 3.42, 23.59], [-10.64, 5.59, 22.17], [-10.6, 3.34, 21.11], [-12.53, 4.59, 20.78], [-14.29, 5.51, 31.29], [-14.3, 3.3, 30.37], [-1.7, 4.44, 29.71], [-14.3, 3.31, 28.17], [-1.7, 4.45, 27.41], [-14.3, 5.59, 26.68], [-1.68, 4.48, 25.16], [-14.3, 5.6, 24.38], [-14.3, 3.44, 23.6], [-14.35, 5.65, 22.08], [-0.03, 3.4, 21.25], [-2.03, 4.57, 20.57]], "relaxed_positions_A": [[-5.77, 3.32, 7.44], [-9.68, 1.56, 7.12], [-9.67, 5.09, 7.11], [-7.2, 1.93, 7.59], [-7.2, 4.71, 7.59], [-6.18, 0.0, 7.72], [-8.57, 5.3, 8.93], [-8.57, 1.34, 8.94], [-9.57, 3.32, 9.06], [-6.19, 0.0, 10.33], [-7.19, 1.88, 10.41], [-7.19, 4.76, 10.41], [-9.59, 1.43, 10.87], [-9.59, 5.21, 10.87], [-5.81, 3.32, 11.01], [-8.18, 4.68, 12.31], [-8.18, 1.96, 12.31], [-7.2, 0.0, 12.31], [-5.78, 3.32, 13.66], [-9.6, 1.42, 13.72], [-9.6, 5.23, 13.72], [-7.2, 1.9, 14.22], [-7.2, 4.74, 14.22], [-6.21, 6.64, 14.29], [-8.61, 5.29, 15.64], [-8.61, 1.36, 15.64], [-9.65, 3.33, 15.66], [-6.19, 0.03, 16.94], [-7.12, 1.91, 17.04], [-7.11, 4.8, 17.09], [-9.58, 1.45, 17.55], [-9.63, 5.18, 17.51], [-5.61, 3.34, 17.61], [-8.23, 4.71, 18.87], [-8.17, 2.14, 18.86], [-7.03, 5.47, 20.26], [-0.97, 3.32, 7.44], [-4.88, 1.56, 7.12], [-4.87, 5.09, 7.11], [-2.4, 1.93, 7.59], [-2.4, 4.71, 7.59], [-1.38, 0.0, 7.72], [-3.77, 5.3, 8.93], [-3.77, 1.34, 8.94], [-4.77, 3.32, 9.06], [-1.39, 0.0, 10.33], [-2.39, 1.88, 10.41], [-2.39, 4.76, 10.41], [-4.79, 1.43, 10.87], [-4.79, 5.21, 10.87], [-1.01, 3.32, 11.01], [-3.38, 4.68, 12.31], [-3.38, 1.96, 12.31], [-2.4, 0.0, 12.31], [-0.98, 3.32, 13.66], [-4.8, 1.42, 13.72], [-4.8, 5.23, 13.72], [-2.4, 1.9, 14.2], [-2.4, 4.75, 14.21], [-1.41, 6.64, 14.25], [-3.79, 5.3, 15.64], [-3.79, 1.32, 15.62], [-4.9, 3.32, 15.73], [-1.36, -0.0, 16.93], [-2.32, 1.89, 16.95], [-2.31, 4.76, 16.97], [-4.74, 1.42, 17.54], [-4.76, 5.24, 17.66], [-0.93, 3.33, 17.64], [-3.15, 4.7, 18.89], [-3.22, 1.96, 18.86], [-2.31, 0.06, 19.05], [-10.57, 3.32, 7.44], [-0.08, 1.56, 7.12], [-0.07, 5.09, 7.11], [-12.0, 1.93, 7.59], [-12.0, 4.71, 7.59], [-10.98, 0.0, 7.72], [-13.37, 5.3, 8.93], [-13.37, 1.34, 8.94], [-14.37, 3.32, 9.06], [-10.99, 0.0, 10.33], [-11.99, 1.88, 10.41], [-11.99, 4.76, 10.41], [-14.39, 1.43, 10.87], [-14.39, 5.21, 10.87], [-10.61, 3.32, 11.01], [-12.98, 4.68, 12.31], [-12.98, 1.96, 12.31], [-12.0, 0.0, 12.31], [-10.58, 3.32, 13.66], [0.0, 1.42, 13.72], [0.0, 5.23, 13.72], [-12.0, 1.9, 14.21], [-12.0, 4.75, 14.21], [-11.01, 6.64, 14.27], [-13.43, 5.29, 15.61], [-13.43, 1.35, 15.61], [-0.04, 3.32, 15.68], [-10.99, 0.0, 16.95], [-11.98, 1.87, 16.98], [-11.96, 4.75, 16.95], [-14.39, 1.42, 17.51], [-14.34, 5.23, 17.54], [-10.64, 3.29, 17.62], [-12.85, 4.66, 18.85], [-12.97, 1.91, 18.85], [-12.25, 6.63, 19.12], [-1.67, 2.2, 31.26], [-1.67, 6.63, 30.34], [-3.48, 1.13, 29.68], [-1.67, 6.65, 28.15], [-3.47, 1.14, 27.39], [-1.67, 2.28, 26.65], [-3.47, 1.16, 25.14], [-1.64, 2.28, 24.41], [-1.69, 0.12, 23.61], [-1.71, 2.24, 22.14], [-1.7, 0.11, 21.22], [-3.59, 1.41, 20.73], [-5.27, 2.2, 31.26], [-5.27, 6.63, 30.34], [-7.08, 1.13, 29.68], [-5.27, 6.65, 28.15], [-7.07, 1.14, 27.39], [-5.27, 2.28, 26.65], [-7.09, 1.17, 25.17], [-5.29, 2.29, 24.43], [-5.27, 0.15, 23.64], [-5.33, 2.24, 22.18], [-5.4, 0.05, 21.34], [-7.28, 1.54, 20.53], [-3.47, 5.52, 31.26], [-3.47, 3.31, 30.34], [-5.28, 4.45, 29.68], [-3.47, 3.33, 28.15], [-5.27, 4.46, 27.39], [-3.47, 5.6, 26.65], [-5.26, 4.47, 25.18], [-3.48, 5.66, 24.41], [-3.46, 3.42, 23.82], [-3.5, 5.76, 22.21], [-3.5, 3.47, 21.63], [-4.44, 4.97, 20.35], [-8.87, 2.2, 31.26], [-8.87, 6.63, 30.34], [-10.68, 1.13, 29.68], [-8.87, 6.65, 28.15], [-10.67, 1.14, 27.39], [-8.87, 2.28, 26.65], [-10.68, 1.14, 25.14], [-8.89, 2.33, 24.42], [-8.89, 0.14, 23.69], [-8.8, 2.37, 22.17], [-8.77, 0.11, 21.48], [-10.56, 1.24, 20.88], [-7.07, 5.52, 31.26], [-7.07, 3.31, 30.34], [-8.88, 4.45, 29.68], [-7.07, 3.33, 28.15], [-8.87, 4.46, 27.39], [-7.07, 5.6, 26.65], [-8.87, 4.48, 25.16], [-7.05, 5.63, 24.46], [-7.08, 3.44, 23.74], [-7.06, 5.71, 22.43], [-6.99, 3.54, 21.51], [-9.56, 5.18, 20.19], [-12.47, 2.2, 31.26], [-12.47, 6.63, 30.34], [-14.28, 1.13, 29.68], [-12.47, 6.65, 28.15], [-14.27, 1.14, 27.39], [-12.47, 2.28, 26.65], [-14.26, 1.14, 25.15], [-12.47, 2.31, 24.39], [-12.46, 0.1, 23.67], [-12.48, 2.34, 22.15], [-12.42, 0.14, 21.42], [-14.09, 1.33, 20.49], [-10.67, 5.52, 31.26], [-10.67, 3.31, 30.34], [-12.48, 4.45, 29.68], [-10.67, 3.33, 28.15], [-12.47, 4.46, 27.39], [-10.67, 5.6, 26.65], [-12.49, 4.48, 25.13], [-10.67, 5.59, 24.39], [-10.67, 3.43, 23.58], [-10.62, 5.61, 22.16], [-10.65, 3.4, 21.17], [-12.53, 4.64, 20.76], [-14.27, 5.52, 31.26], [-14.27, 3.31, 30.34], [-1.68, 4.45, 29.68], [-14.27, 3.33, 28.15], [-1.67, 4.46, 27.39], [-14.27, 5.6, 26.65], [-1.67, 4.48, 25.15], [-14.3, 5.63, 24.36], [-14.27, 3.45, 23.63], [-14.31, 5.64, 22.05], [0.04, 3.39, 21.33], [-1.97, 4.61, 20.54]], "largest_force_eV_per_A": 0.063}, "notes_on_the_results": {"warnings": ["The joined cell has rearranged, moving an atom of O in Nb₄O₅ by 1.8 Å, and another search could end elsewhere.", "The crystals have begun to react or mix, and the values include that. These atoms have lost at least half of their shortest bonds to their own crystal, and are bonded to the other: 1 O of Nb₄O₅ (from Nb to Y).", "Alone, the slab of Nb₄O₅ has rearranged, moving an atom of O by 1.3 Å. Its bare levels are that slab's, and the work is measured against it."]}, "run_times": ["structure search with the learned potential PET-MAD and D3 (204 atoms): 384 s on 16 vCPUs (Intel Xeon).", "r²SCAN+rVV10 relaxation of a slab in our DFT code, 9 runs (96 to 204 atoms): 172 to 2,155 s each on 16 vCPUs (AMD EPYC, Intel Xeon).", "r²SCAN+rVV10 single point of a slab in our DFT code, 7 runs (96 to 204 atoms): 83 to 490 s each on 16 vCPUs (AMD EPYC, Intel Xeon)."]}